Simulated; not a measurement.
{"material": "amorphous SiO₂/largely crystalline HfO₂ with an oxide layer of 75% Ti and 25% Tc", "family": "dipole layers between amorphous silica and largely crystalline hafnia", "design": {"dopant": "Tc", "codopant": "Ti", "share": 75}, "added_cations_1e14_per_cm2": {"Tc": 1.81, "Ti": 5.44}, "method": "Learned potentials made this structure. NEP89 quenched the two films, and PET-MAD relaxed them, and then, with every mass set to 25 u, melted the middle of the stack at 5000 K, held it at 3200 K for 4.5 ps, cooled it to 1400 K in 9 ps and then to 100 K, and relaxed it. r²SCAN at 500 eV (PAW, Γ point, dipole correction) then relaxed it for up to 12 steps, towards 0.12 eV/Å. Atoms tagged 0 stayed where the potentials put them, and those tagged 2 moved as one body. The undoped stacks' and crystalline oxides' values were calculated beforehand in the DFT code, with the same PAW files. A threshold shift is the vacuum step of a blank, which is the same stack with a layer of HfO₂, less this stack's. In trials with Tc alone, no chain of bonds joined the silica to the hafnia in 8 of 11 cells. The shift of such a cell is that of two separate faces with the oxide between them, and not of a bonded gate stack.", "check_against_measurements": "This method missed its check: for six elements, differences between mean shifts were 0.32 V off, where 0.25 was allowed and predicting no change gives 0.44. That supports a large change's direction, and not its size. The other quantities are unchecked. No measured shift was compared for Tc. Measured with Ti alone, in other stacks: about +0.25 V for 1 nm of its oxide (Maeng et al., Applied Physics Letters 96, 082905, 2010).", "limits": "There is no silicon channel, gate metal or fixed charge, and the layer was put at the interface by hand. The potentials have no explicit long-range electrostatics. PET-MAD's energies favour large dipoles more than r²SCAN's do, so it probably exaggerates differences between layers. The slab's free faces can set its gap. The melt's height is fixed by an assumed volume for each oxide, which the added thickness mostly repeats.", "note": "This is one small glass. Its step scatters from glass to glass by 0.6 to 1.2 V, depending on the layer, so only the mean of many is a prediction. A state's shares are as the DFT code divides it among the atoms, and another division would give other shares.", "zero_of_the_shifts": "The blank only adds HfO₂ to HfO₂, which should shift nothing, yet its vacuum step lies 0.26 ± 0.05 V from that of the stack with no layer, for an unknown cause. So the zero of these shifts is unsure by about that much, and those from the blank were mostly more negative than the measured ones.", "threshold_shift_of_all_cells_V": {"mean": -0.349, "standard_error": 0.079, "cells": 114, "mean_from_the_stack_with_no_layer": -0.101}, "r2SCAN": {"vacuum_step_hafnia_less_silica_eV": -0.907, "slab_gap_eV": 0.925, "highest_filled_state_shares": {"O": 0.95, "Si": 0.0, "Hf": 0.05, "Ti": 0.0, "Tc": 0.0}, "lowest_empty_state_shares": {"O": 0.48, "Si": 0.01, "Hf": 0.01, "Ti": 0.0, "Tc": 0.49}, "threshold_shift_V": -0.444, "largest_force_left_eV_per_angstrom": 0.08, "dopants": {"Tc": {"effective_coordination_number": 3.95, "oxygen_bond_angstrom": 1.728, "share_of_its_oxygens_on_Si": 0.25, "share_of_its_oxygens_on_Hf": 0.25}, "Ti": {"effective_coordination_number": 4.34, "oxygen_bond_angstrom": 1.862, "share_of_its_oxygens_on_Si": 0.3, "share_of_its_oxygens_on_Hf": 0.52}}, "Si_O_Si_bridges": 43, "oxygens_on_one_Si": 10, "O_O_bonds": 0}, "structure_from_the_learned_potentials": {"cell_angstrom": [10.5, 10.5, 30.0], "elements": "O O O O Si O O Si O Si O Si O O O O O Si Si O O Si Si Si O Si O O O Si O O O Si Si O O O Si O Si O O Si O Si O O Si O O O O O Si O O O O O O Si O Si Si O O O Si O O Si O O Hf O O O O O Hf O Hf Hf O O O Hf Hf O Hf Hf O O Hf Hf O O O O O O O O O Hf O O Hf Hf O O O O O O O Hf O O O Hf Hf Hf O Hf Hf O O O Hf O O O Hf O O O Hf O Hf O Hf O O Ti Ti O O O Tc O O O O Ti O O O Ti O Ti O O O O O Tc Ti O O", "tags": "111010101100111010101010011111110101000001110000000000011001110011110001112212122212112122222111111122121221212212112121112111222212211221112122111111111111111111111111111", "positions_angstrom": [[1.94, 4.927, 11.527], [7.946, 8.377, 9.876], [7.812, 2.411, 16.859], [5.884, 2.443, 5.736], [0.121, 0.938, 13.424], [0.564, 1.267, 5.651], [4.595, 0.21, 12.982], [8.22, 1.629, 8.536], [8.597, 5.898, 9.599], [3.228, 4.235, 10.724], [4.979, 0.571, 7.501], [3.121, 4.092, 7.919], [7.003, 9.785, 11.979], [0.971, 10.239, 12.718], [1.373, 7.649, 12.183], [8.508, 2.124, 5.496], [9.423, 8.82, 12.008], [9.2, 8.319, 6.113], [1.642, 8.178, 9.246], [8.0, 7.351, 5.507], [5.304, 0.294, 10.314], [5.835, 0.018, 8.754], [7.916, 8.527, 11.492], [1.862, 1.843, 9.013], [3.276, 1.653, 5.867], [4.587, 7.852, 9.165], [8.447, 1.802, 10.104], [3.296, 4.957, 9.26], [10.023, 5.985, 11.82], [1.061, 6.265, 11.347], [9.896, 3.812, 10.542], [1.132, 6.716, 9.773], [7.012, 6.582, 7.784], [9.014, 5.107, 10.929], [3.934, 6.487, 6.406], [3.185, 8.459, 9.721], [9.583, 1.3, 7.733], [5.411, 6.386, 5.711], [4.66, 1.943, 6.686], [0.157, 7.94, 5.464], [6.974, 6.236, 6.183], [0.795, 9.242, 10.172], [2.886, 2.616, 10.252], [9.864, 2.223, 10.764], [1.915, 0.639, 7.922], [9.534, 1.0, 6.129], [1.792, 3.168, 8.051], [2.84, 7.321, 5.546], [8.152, 7.243, 8.744], [7.395, 0.229, 8.348], [2.162, 9.77, 5.661], [4.149, 7.168, 7.847], [7.429, 4.682, 5.865], [3.195, 5.057, 6.631], [1.643, 8.293, 6.044], [3.184, 1.678, 15.522], [5.374, 6.732, 10.024], [9.048, 9.944, 5.862], [7.467, 2.858, 7.778], [7.782, 4.534, 11.906], [0.748, 1.948, 16.865], [5.382, 9.965, 11.776], [4.41, 3.12, 7.775], [1.981, 0.748, 6.276], [1.706, 2.411, 15.662], [0.593, 1.549, 9.978], [5.655, 8.932, 8.691], [1.004, 1.98, 14.237], [7.337, 3.072, 6.17], [9.196, 7.953, 7.716], [1.437, 8.235, 7.64], [0.522, 8.989, 11.765], [0.618, 0.6, 20.462], [7.498, 0.709, 20.494], [2.288, 0.547, 24.108], [0.536, 6.946, 24.532], [5.831, 9.004, 18.784], [2.292, 9.794, 22.524], [5.764, 1.604, 18.534], [5.789, 9.801, 22.52], [9.287, 0.548, 24.106], [5.789, 7.274, 22.721], [9.31, 10.11, 20.372], [5.788, 0.551, 24.105], [8.84, 6.321, 19.521], [4.132, 0.712, 20.505], [5.788, 2.024, 22.715], [7.691, 2.271, 19.096], [7.54, 8.388, 23.004], [7.539, 4.505, 24.477], [5.788, 5.8, 24.109], [0.54, 3.133, 23.006], [4.04, 4.505, 24.481], [4.439, 3.608, 17.587], [7.451, 7.719, 18.782], [8.282, 4.477, 16.891], [0.467, 3.318, 20.809], [0.492, 5.896, 20.723], [6.343, 2.86, 13.642], [5.641, 0.706, 15.569], [0.539, 4.503, 24.477], [9.289, 7.269, 22.711], [8.226, 9.28, 16.677], [7.542, 6.948, 24.531], [7.51, 8.636, 20.804], [7.539, 3.138, 23.003], [2.289, 7.266, 22.718], [9.294, 1.031, 18.841], [4.037, 8.386, 23.008], [9.334, 4.601, 20.453], [7.539, 9.756, 24.479], [0.537, 9.753, 24.475], [3.787, 3.422, 20.8], [2.289, 2.016, 22.716], [2.77, 8.835, 18.649], [4.112, 8.685, 20.871], [4.036, 6.946, 24.536], [5.502, 5.39, 17.574], [9.29, 2.019, 22.717], [1.956, 4.007, 15.771], [4.071, 6.947, 17.368], [2.188, 4.743, 20.456], [4.038, 3.137, 23.006], [5.859, 2.399, 16.584], [9.502, 7.894, 14.755], [3.854, 2.364, 19.153], [2.288, 5.797, 24.11], [5.788, 4.552, 22.522], [4.038, 1.696, 24.532], [4.04, 9.755, 24.481], [0.57, 2.095, 18.878], [7.538, 1.698, 24.53], [9.286, 9.797, 22.521], [2.378, 1.07, 18.802], [5.836, 10.107, 20.454], [9.29, 4.546, 22.52], [0.538, 1.695, 24.535], [0.632, 8.595, 20.781], [2.39, 10.07, 20.289], [3.313, 6.269, 19.99], [9.288, 5.799, 24.104], [7.808, 3.329, 20.831], [0.54, 8.383, 23.003], [2.291, 4.545, 22.525], [4.824, 8.387, 11.903], [1.265, 5.45, 16.688], [0.072, 7.281, 19.528], [9.344, 8.687, 18.924], [6.269, 4.326, 15.893], [1.877, 6.879, 15.745], [9.58, 9.294, 15.654], [1.158, 6.678, 18.224], [7.329, 6.383, 17.165], [9.574, 0.214, 14.498], [9.431, 3.626, 18.624], [4.243, 7.604, 19.314], [8.437, 4.482, 14.625], [9.79, 1.75, 12.305], [5.934, 5.672, 13.654], [5.423, 6.646, 11.79], [5.825, 6.51, 19.29], [4.129, 0.263, 14.798], [4.487, 4.801, 11.592], [2.035, 3.691, 18.751], [6.89, 4.154, 18.443], [3.418, 9.286, 15.659], [0.541, 9.227, 16.546], [7.06, 4.374, 13.586], [2.674, 8.114, 16.811], [7.211, 7.159, 12.024], [10.049, 5.299, 16.487]]}, "structure_after_r2SCAN": {"cell_angstrom": [10.5, 10.5, 30.0], "elements": "O O O O Si O O Si O Si O Si O O O O O Si Si O O Si Si Si O Si O O O Si O O O Si Si O O O Si O Si O O Si O Si O O Si O O O O O Si O O O O O O Si O Si Si O O O Si O O Si O O Hf O O O O O Hf O Hf Hf O O O Hf Hf O Hf Hf O O Hf Hf O O O O O O O O O Hf O O Hf Hf O O O O O O O Hf O O O Hf Hf Hf O Hf Hf O O O Hf O O O Hf O O O Hf O Hf O Hf O O Ti Ti O O O Tc O O O O Ti O O O Ti O Ti O O O O O Tc Ti O O", "tags": "111010101100111010101010011111110101000001110000000000011001110011110001112212122212112122222111111122121221212212112121112111222212211221112122111111111111111111111111111", "positions_angstrom": [[1.974, 4.891, 11.532], [7.936, 8.37, 9.867], [8.318, 2.374, 16.506], [5.884, 2.443, 5.736], [0.413, 0.99, 13.314], [0.564, 1.267, 5.651], [4.686, 0.25, 12.874], [8.22, 1.629, 8.536], [8.644, 5.902, 9.552], [3.253, 4.205, 10.72], [4.979, 0.571, 7.501], [3.121, 4.092, 7.919], [7.054, 9.773, 11.945], [1.063, 10.211, 12.568], [1.393, 7.61, 12.133], [8.508, 2.124, 5.496], [9.45, 8.787, 11.989], [9.2, 8.319, 6.113], [1.646, 8.123, 9.231], [8.0, 7.351, 5.507], [5.333, 0.319, 10.294], [5.835, 0.018, 8.754], [7.945, 8.5, 11.479], [1.862, 1.843, 9.013], [3.276, 1.653, 5.867], [4.591, 7.832, 9.176], [8.479, 1.786, 10.114], [3.31, 4.944, 9.264], [10.05, 5.921, 11.785], [1.088, 6.217, 11.323], [9.956, 3.795, 10.416], [1.153, 6.649, 9.742], [7.012, 6.582, 7.784], [9.068, 5.071, 10.844], [3.934, 6.487, 6.406], [3.179, 8.407, 9.739], [9.583, 1.3, 7.733], [5.411, 6.386, 5.711], [4.66, 1.943, 6.686], [0.157, 7.94, 5.464], [6.974, 6.236, 6.183], [0.76, 9.175, 10.109], [2.9, 2.593, 10.238], [9.912, 2.22, 10.74], [1.915, 0.639, 7.922], [9.534, 1.0, 6.129], [1.792, 3.168, 8.051], [2.84, 7.321, 5.546], [8.152, 7.243, 8.744], [7.395, 0.229, 8.348], [2.162, 9.77, 5.661], [4.149, 7.168, 7.847], [7.429, 4.682, 5.865], [3.195, 5.057, 6.631], [1.643, 8.293, 6.044], [3.72, 1.739, 15.404], [5.402, 6.699, 10.005], [9.048, 9.944, 5.862], [7.467, 2.858, 7.778], [7.808, 4.469, 11.762], [1.25, 1.954, 16.575], [5.445, 9.948, 11.711], [4.41, 3.12, 7.775], [1.981, 0.748, 6.276], [2.214, 2.422, 15.394], [0.614, 1.499, 9.968], [5.642, 8.931, 8.713], [1.538, 1.906, 13.974], [7.337, 3.072, 6.17], [9.196, 7.953, 7.716], [1.437, 8.235, 7.64], [0.54, 8.943, 11.704], [1.164, 0.525, 20.164], [8.05, 0.651, 20.155], [2.875, 0.47, 23.764], [1.122, 6.869, 24.188], [6.369, 8.938, 18.451], [2.878, 9.717, 22.18], [6.324, 1.537, 18.184], [6.376, 9.724, 22.176], [9.874, 0.472, 23.762], [6.375, 7.198, 22.377], [9.853, 10.055, 20.048], [6.375, 0.474, 23.76], [9.423, 6.274, 19.15], [4.696, 0.628, 20.173], [6.375, 1.948, 22.37], [8.24, 2.207, 18.749], [8.126, 8.311, 22.66], [8.126, 4.429, 24.133], [6.375, 5.724, 23.765], [1.127, 3.057, 22.662], [4.626, 4.428, 24.136], [5.004, 3.548, 17.296], [8.02, 7.683, 18.413], [8.808, 4.438, 16.577], [1.034, 3.256, 20.468], [1.096, 5.819, 20.276], [6.558, 2.751, 13.638], [6.11, 0.541, 15.36], [1.125, 4.427, 24.133], [9.876, 7.192, 22.367], [8.614, 9.153, 16.509], [8.128, 6.871, 24.187], [8.085, 8.578, 20.445], [8.126, 3.061, 22.659], [2.875, 7.19, 22.374], [9.852, 0.97, 18.508], [4.624, 8.309, 22.664], [9.903, 4.549, 20.103], [8.126, 9.679, 24.135], [1.124, 9.676, 24.13], [4.395, 3.335, 20.465], [2.875, 1.94, 22.372], [3.303, 8.747, 18.372], [4.68, 8.601, 20.54], [4.623, 6.87, 24.192], [6.025, 5.327, 17.319], [9.876, 1.943, 22.372], [2.434, 4.021, 15.408], [4.6, 6.89, 17.023], [2.795, 4.644, 20.127], [4.625, 3.06, 22.662], [6.36, 2.316, 16.239], [10.035, 8.003, 14.518], [4.404, 2.265, 18.826], [2.875, 5.72, 23.765], [6.375, 4.476, 22.178], [4.624, 1.62, 24.188], [4.626, 9.678, 24.137], [1.133, 2.026, 18.596], [8.124, 1.621, 24.185], [9.873, 9.72, 22.177], [2.916, 0.962, 18.48], [6.404, 10.038, 20.128], [9.876, 4.47, 22.176], [1.125, 1.618, 24.191], [1.209, 8.506, 20.436], [2.941, 10.001, 19.983], [3.889, 6.156, 19.572], [9.875, 5.723, 23.759], [8.398, 3.258, 20.479], [1.126, 8.306, 22.659], [2.877, 4.469, 22.181], [4.882, 8.378, 11.848], [1.707, 5.51, 16.199], [0.656, 7.238, 19.157], [9.922, 8.631, 18.608], [6.753, 4.294, 15.6], [2.363, 6.909, 15.297], [9.998, 9.329, 15.519], [1.723, 6.713, 17.742], [7.842, 6.321, 16.832], [9.928, 0.348, 14.502], [9.995, 3.585, 18.269], [4.819, 7.557, 18.991], [8.776, 4.413, 14.296], [9.968, 1.842, 12.312], [6.082, 5.568, 13.574], [5.452, 6.605, 11.768], [6.396, 6.475, 18.975], [4.515, 0.235, 14.702], [4.521, 4.778, 11.576], [2.647, 3.549, 18.467], [7.451, 4.108, 18.134], [3.789, 9.274, 15.497], [0.948, 9.277, 16.402], [7.24, 4.296, 13.508], [3.151, 7.985, 16.582], [7.242, 7.129, 12.007], [10.486, 5.36, 16.042]]}, "run_times": ["melt and quench of 2 cells with the learned potential PET-MAD, 64 runs (171 atoms): 2,274 to 5,690 s each on 4 vCPUs (AMD EPYC, Intel Xeon).", "r²SCAN relaxation, 128 runs (171 atoms): 137 to 883 s each on 16 vCPUs (AMD EPYC, Intel Xeon).", "HSE06 single point, 3 runs (171 atoms): 1,009 to 1,162 s each on 16 vCPUs (AMD EPYC)."]}